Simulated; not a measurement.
{"formula": "K2CoP4O12", "space_group": "Cc", "property": "band gap", "method": {"name": "HSE06, without phonons or spin–orbit coupling", "program": "dft", "known_error": "In our tests on 44 magnetic insulators of 3d metals, HSE06 missed the measured gap, mostly an edge of absorption, by 0.7 eV on average, and was usually too wide."}, "notes": ["Excitations within a partly filled d shell can absorb light far below this gap.", "Coordinates of k are in the reciprocal axes of the conventional cell.", "The remaining notes are on the crystal's structure and ground state.", "r²SCAN+U can choose the wrong magnetic order, or give one to a crystal that really has none."], "caution": "The crystal's structure or ground state is in some doubt; see the notes after the results.", "values": {"band_gap_eV": 5.0, "gap_type": "direct", "valence_top_at": "Γ", "conduction_bottom_at": "Γ", "least_direct_gap_eV": 5.0, "sizes_of_the_largest_moments_within_atomic_spheres_μB": {"Co": 2.65}}, "structure": {"cell": {"a": 11.153, "b": 12.596, "c": 7.635, "beta": 103.28}, "sites": [["K", "4a", 0, 0.1259, 0], ["K", "4a", 0.2036, 0.3653, 0.8429], ["Co", "4a", 0.371, 0.1545, 0.1748], ["P", "4a", 0.0344, 0.1597, 0.4956], ["P", "4a", 0.1892, 0.3108, 0.3463], ["P", "4a", 0.2626, 0.0752, 0.7612], ["P", "4a", 0.4814, 0.0782, 0.6055], ["O", "4a", 0.0041, 0.2364, 0.6284], ["O", "4a", 0.0867, 0.2204, 0.3428], ["O", "4a", 0.1038, 0.4098, 0.2634], ["O", "4a", 0.1508, 0.0902, 0.5912], ["O", "4a", 0.2433, 0.1437, 0.9122], ["O", "4a", 0.2568, 0.3396, 0.5294], ["O", "4a", 0.2608, 0.2796, 0.2105], ["O", "4a", 0.2747, 0.0421, 0.2838], ["O", "4a", 0.3762, 0.125, 0.6943], ["O", "4a", 0.4412, 0.4164, 0.8989], ["O", "4a", 0.4694, 0.0387, 0.0789], ["O", "4a", 0.4905, 0.1504, 0.4536]], "relaxed_in": "r²SCAN+U (U = 2.3 eV on Co)", "starting_structure": "a calculated one from the Materials Project"}, "ground_state": {"method": "r²SCAN+U", "program": "dft", "energy_above_hull_meV_per_atom": 5, "band_gap_eV": 3.88, "magnetic_order": "ferromagnetic", "kind_of_order_is_decided_in_this_method": false}, "notes_on_the_results": {"notes": ["Both edges belong to the minority spin.", "The conduction bands are as low at the zone-boundary point k = (0, 1, 0), to within 0.01 eV.", "The remaining notes are on the crystal's structure and ground state.", "The magnetic order is undecided, since the lowest states are too close to rank with confidence.", "The gap depends on the order: in r²SCAN+U and on the same k-points, another state, with opposed spins and no net moment, has a gap that is 0.10 eV wider."]}, "run_times": {"this_property": ["HSE06 single point with band energies (38 atoms, 12 k-points, bands at 3 k-points, spin-polarised): 2.8 min on 16 vCPUs (AMD EPYC)."]}}